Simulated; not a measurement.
{"formula": "BaIrSn2", "space_group": "Cmcm", "property": "Bader charges", "method": {"name": "r²SCAN, with Bader's analysis of the density", "program": "our DFT code", "known_error": "In our tests on over 100 crystals, our DFT code's and VASP's mean charges of an element differed by 0.01 e in the median, and by about 0.3 e at most, in perchlorates, where our DFT code's match a calculation with all the electrons."}, "notes": ["A Bader charge is not an oxidation state: in a salt it's usually smaller, and in an alloy it also counts how the atoms share the space.", "Our own script averages the atoms' charges, and gives any maximum of the density on a bond between two like atoms of a non-metal or metalloid to those atoms.", "Electrons between the atoms, as in an electride, count as an atom's unless the density has a maximum there.", "The values leave out spin–orbit coupling."], "structure": {"cell": {"a": 4.391, "b": 12.666, "c": 7.71}, "sites": [["Ba", "4c", 0, 0.0528, 0.25], ["Ir", "4c", 0, 0.7823, 0.25], ["Sn", "8f", 0, 0.3328, 0.0516]], "relaxed_in": "r²SCAN", "starting_structure": "a calculated one from the Alexandria database"}, "values": {"mean_charges_e": {"Ba": 1.24, "Ir": -1.41, "Sn": 0.09}, "mean_basin_volumes_Å3": {"Ba": 27.8, "Ir": 26.5, "Sn": 26.5}}, "ground_state": {"method": "r²SCAN", "program": "our DFT code", "energy_above_hull_meV_per_atom": 0, "magnetic_order": "none"}, "run_times": {"this_property": ["Our DFT code, r²SCAN single point with Bader charges (8 atoms, 432 k-points): 38 s on 4 vCPUs (AMD EPYC)."]}}